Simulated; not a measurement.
{"formula": "Tl5Nb2S4Cl9", "space_group": "Immm", "property": "lattice thermal conductivity", "of": {"temperature_K": 300}, "method": {"name": "harmonic phonons by finite displacements in r²SCAN+rVV10", "program": "Our DFT code for the forces and phonopy 4.13 for the interpolation, with our own scripts for the force constants and sums", "known_error": "In our tests of r²SCAN, 11 of 136 crystals with a measured structure had an imaginary mode, and in 7 crystals whose lowest mode was at 20i to 73i cm⁻¹, VASP's lay within 9 cm⁻¹ of it."}, "notes": ["The vibrations are calculated without spin–orbit coupling, which can shift them with such heavy atoms.", "The remaining notes are on the crystal's structure and ground state.", "The gap in r²SCAN+rVV10 is typically 20 to 30% too narrow, by our tests."], "caution": "Some of these results are doubtful; see the notes after them.", "structure": {"cell": {"a": 6.939, "b": 9.411, "c": 15.686}, "sites": [["Tl", "2a", 0, 0, 0], ["Tl", "8l", 0, 0.2834, 0.3343], ["Nb", "4j", 0.5, 0, 0.4079], ["S", "8n", 0.2558, 0.3932, 0], ["Cl", "2b", 0, 0.5, 0.5], ["Cl", "8l", 0, 0.2343, 0.1379], ["Cl", "8m", 0.2525, 0, 0.2891]], "relaxed_in": "r²SCAN+rVV10", "starting_structure": "a calculated one from the Materials Project"}, "values": {"conductivity_W_per_m_K": null}, "ground_state": {"method": "r²SCAN+rVV10", "program": "our DFT code", "energy_above_hull_meV_per_atom": 0, "magnetic_order": "none"}, "notes_on_the_results": {"notes": ["No conductivity was calculated, since the Boltzmann equation needs every phonon to be real.", "There are imaginary modes at 5 of the 5 wavevectors that were calculated. The lowest calculated mode is 46i cm⁻¹ at Γ. It has 88% of its kinetic energy on Cl and 11% on Tl, and moves the atoms mostly along a. Cl moves furthest. So the crystal would distort at 0 K, unless zero-point motion prevents it. Heat can make such a structure stable, which harmonic phonons can't show."]}, "run_times": {"this_property": ["Our DFT code, r²SCAN+rVV10 single point, 88 runs: from 12 s (20 atoms, 64 k-points) to 45 s (40 atoms, 32 k-points) on 16 vCPUs, summing to 43 min.", "Our DFT code, r²SCAN DFPT permittivity and Born charges with their ground state (20 atoms, 32 k-points, further k-points of its own for the field's response): 29 s on 16 vCPUs (AMD EPYC).", "phonopy, phonon spectrum and thermal properties from given force constants (20 atoms): 7 s on 4 vCPUs (AMD EPYC).", "phonopy, phonon density of states from given force constants (20 atoms): 4 s on 4 vCPUs (AMD EPYC).", "Together these used 12 vCPU-hours."]}}